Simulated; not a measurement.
{"formula": "Mg4CuAu2", "space_group": "R-3m", "property": "electric field gradients and quadrupole couplings", "method": {"name": "r²SCAN", "program": "dft", "known_error": "These runs use's own PAW data, which differ from the ground state's."}, "notes": ["The gradients are for atoms at rest. Vzz is the tensor's principal value of largest size. A coupling is the size of eQVzz/h, for the isotope's tabulated quadrupole moment Q (Stone, IAEA, INDC(NDS)-0833, 2021). A site's number counts its element's sites in the structure's order.", "Spin–orbit coupling is left out, which can move the gradients at and beside Au. In our tests it moved some heavy elements' by next to nothing, and Bi's in Bi₂Se₃ by over half."], "caution": "Some of these results are doubtful; see the notes after them.", "values": {"sites": {"Mg1": {"Vzz_1e21_V_per_m2": -1.2, "asymmetry": 0.0, "isotope": "25Mg", "quadrupole_coupling_size_MHz": 5.78, "highest_NQR_line_MHz": 1.73}, "Mg2": {"Vzz_1e21_V_per_m2": 1.28, "asymmetry": 0.0, "isotope": "25Mg", "quadrupole_coupling_size_MHz": 6.18, "highest_NQR_line_MHz": 1.85}, "Cu": {"Vzz_1e21_V_per_m2": 0.41, "asymmetry": 0.0, "isotope": "63Cu", "quadrupole_coupling_size_MHz": 2.16, "highest_NQR_line_MHz": 1.08}, "Au": {"Vzz_1e21_V_per_m2": 1.5, "asymmetry": 0.0, "Vzz_axis": "along c (towards a neighbouring Mg)", "isotope": "197Au", "quadrupole_coupling_size_MHz": 19.8, "highest_NQR_line_MHz": 9.92}}}, "structure": {"cell": {"a": 4.536, "c": 21.72}, "sites": [["Mg", "6c", 0, 0, 0.127], ["Mg", "6c", 0, 0, 0.3791], ["Cu", "3a", 0, 0, 0], ["Au", "6c", 0, 0, 0.2534]], "relaxed_in": "r²SCAN", "starting_structure": "a calculated one from the Alexandria database"}, "ground_state": {"method": "r²SCAN", "program": "dft", "energy_above_hull_meV_per_atom": 25, "magnetic_order": "none"}, "notes_on_the_results": {"notes": ["At Au, a coarser mesh of k-points changes the gradient by 18%.", "By Löwdin's projections in the DFT code, Au's d orbitals hold 9.83 electrons, and dxy + dx²−y² − (dxz + dyz)/2 − dz² is 0.00, with z along the axis of Vzz. These counts move charge from anions to cations, so they compare only between sites with like neighbours, and to about 0.03 electron. A positive imbalance makes Vzz more positive, but uneven p orbitals, which aren't counted, often outweigh it.", "The gradient at Au is less sure than the known error says. Those of linear gold(I) were 11 to 38% too small, and those of square-planar gold(III) up to 1.9 mm/s off, most of all where the measured one is near zero.", "At Mg1, Mg2 and Cu, a coarser mesh of k-points may change the gradient by up to a quarter, or by 0.04 × 10²¹ V/m² where it is small."]}, "run_times": {"this_property": ["r²SCAN single point with electric field gradients (7 atoms, 2,916 k-points): 84 s on 4 vCPUs (Intel Xeon).", "r²SCAN single point with electric field gradients on a coarser k-mesh as a check (7 atoms, 1,372 k-points): 47 s on 4 vCPUs (Intel Xeon).", "r²SCAN single point (7 atoms, 864 k-points): 19 s on 4 vCPUs (AMD EPYC).", "Together these used 10 vCPU-minutes."]}}